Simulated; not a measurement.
{"formula": "MgSc2SnO6", "space_group": "R3", "property": "electronic permittivity and Born charges", "method": {"name": "HSE06 perturbation theory, with the ions held, on the structure from r²SCAN", "program": "dft", "known_error": "In our tests of HSE06 on 19 crystals without moments, the electronic permittivity was typically 2% from the measured one, and at worst 35% too low."}, "notes": ["The indices and the reflectance, at normal incidence, hold well below the gap and above the vibrations, and the polarisability is by Clausius and Mossotti's relation. A single permittivity is a mean over directions, and the single index and the reflectance follow from the mean electronic permittivity. The principal indices are listed lowest first, and the birefringence is their spread.", "Tensors have x along a and y in the plane of a and b, and a Born tensor is that of the atom at its site's listed position, with a row for each direction of the field. An element's sites are numbered in the structure's order.", "The structure's stability wasn't tested in HSE06.", "The values leave out spin–orbit coupling.", "The remaining notes are on the crystal's structure and ground state.", "The gap in r²SCAN is typically 20 to 30% too narrow, by our tests."], "values": {"electronic_permittivity": 3.76, "refractive_index": 1.94, "principal_refractive_indices": [1.906, 1.954, 1.954], "birefringence": 0.048, "reflectance_below_the_gap": 0.102, "electronic_polarisability_Å3_per_formula_unit": 13.1, "electronic_permittivity_tensor": [[3.82, 0, 0], [0, 3.82, 0], [0, 0, 3.63]], "born_charges_e": [{"site": "Mg", "mean": 2.21, "tensor": [[2.2, 0.08, 0], [-0.08, 2.2, 0], [0, 0, 2.21]]}, {"site": "Sc1", "mean": 3.71, "tensor": [[4.0, -0.26, 0], [0.26, 4.0, 0], [0, 0, 3.14]]}, {"site": "Sc2", "mean": 3.84, "tensor": [[3.75, -0.02, 0], [0.02, 3.75, 0], [0, 0, 4.01]]}, {"site": "Sn", "mean": 3.95, "tensor": [[4.01, 0.22, 0], [-0.22, 4.01, 0], [0, 0, 3.81]]}, {"site": "O1", "mean": -2.27, "tensor": [[-1.83, -0.01, -0.2], [0.04, -2.74, -0.39], [-0.26, -0.38, -2.24]]}, {"site": "O2", "mean": -2.3, "tensor": [[-2.46, 0.02, -0.63], [0, -2.28, -0.06], [-0.76, -0.13, -2.15]]}]}, "structure": {"cell": {"a": 5.295, "c": 14.203}, "sites": [["Mg", "3a", 0, 0, 0], ["Sc", "3a", 0, 0, 0.2128], ["Sc", "3a", 0, 0, 0.7119], ["Sn", "3a", 0, 0, 0.5037], ["O", "9b", 0.0024, 0.704, 0.6043], ["O", "9b", 0.009, 0.3074, 0.1055]], "relaxed_in": "r²SCAN", "starting_structure": "a calculated one from the Alexandria database"}, "ground_state": {"method": "r²SCAN", "program": "dft", "energy_above_hull_meV_per_atom": 41, "magnetic_order": "none"}, "run_times": {"this_property": ["HSE06 single point (10 atoms, 25 k-points): 7 s on 16 vCPUs (Intel Xeon).", "HSE06 DFPT permittivity and Born charges with their ground state (10 atoms, 25 k-points, further k-points of its own for the field's response): 27 s on 16 vCPUs (Intel Xeon).", "Together these used 9.1 vCPU-minutes."]}}